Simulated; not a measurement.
{"formula": "K3CdB5O10", "space_group": "P2_1/c", "property": "relaxed structure and ground state", "method": {"name": "BEEF-vdW", "program": "VASP 6.6.1", "in_general": "The crystal is relaxed with density functional theory in VASP, a plane-wave PAW code, using BEEF-vdW, a nonlocal van der Waals functional that was trained on molecules, solids and surfaces, with spin. DFT starts from a learned potential's guess (PET-MAD or PET-OMat) where that lies near the starting structure, and from the starting structure too where the guess goes far. A few collinear magnetic orders are tried wherever a moment survives, and the relaxation keeps the starting symmetry unless such an order lowers it. All this is at 0 K, for perfectly ordered crystals, without zero-point energy, spin–orbit coupling or a Hubbard U. VASP gives the energies, forces and stresses, and our own optimiser moves the atoms and the cell, with the stress corrected for the finite cutoff."}, "values": {"volume_Å3_per_atom": 14.84, "density_g_per_cm3": 2.61, "formation_energy_eV_per_atom": -2.253, "band_gap_eV": 3.72, "least_direct_gap_eV": 3.78, "magnetic_order": "none"}, "structure": {"cell": {"a": 7.753, "b": 19.713, "c": 8.498, "beta": 119.7}, "sites": [["K", "4e", 0.158, 0.0765, 0.152], ["K", "4e", 0.1718, 0.07, 0.6983], ["K", "4e", 0.248, 0.7497, 0.0578], ["Cd", "4e", 0.3405, 0.602, 0.3425], ["B", "4e", 0.0904, 0.1929, 0.3676], ["B", "4e", 0.3338, 0.2145, 0.004], ["B", "4e", 0.319, 0.5786, 0.9787], ["B", "4e", 0.33, 0.5764, 0.692], ["B", "4e", 0.4548, 0.1623, 0.5633], ["O", "4e", 0.135, 0.2372, 0.9016], ["O", "4e", 0.0946, 0.6756, 0.2549], ["O", "4e", 0.24, 0.1456, 0.4617], ["O", "4e", 0.2457, 0.5514, 0.0789], ["O", "4e", 0.2527, 0.552, 0.8023], ["O", "4e", 0.2723, 0.5447, 0.5326], ["O", "4e", 0.3637, 0.147, 0.0215], ["O", "4e", 0.4842, 0.2371, 0.5781], ["O", "4e", 0.4487, 0.6332, 0.0359], ["O", "4e", 0.4565, 0.6319, 0.752]], "relaxed_in": "BEEF-vdW", "starting_structure": "a measured one from the Crystallography Open Database", "before_relaxation": {"space_group": "P2_1/c", "cell": {"a": 7.671, "b": 19.177, "c": 8.287, "beta": 120.98}, "sites": [["K", "4e", 0.1346, 0.0781, 0.1411], ["K", "4e", 0.1557, 0.0655, 0.7015], ["K", "4e", 0.2741, 0.7474, 0.0544], ["Cd", "4e", 0.3726, 0.5973, 0.3479], ["B", "4e", 0.0626, 0.1896, 0.3656], ["B", "4e", 0.309, 0.2165, 0.0004], ["B", "4e", 0.3367, 0.5742, 0.9767], ["B", "4e", 0.3502, 0.5694, 0.6865], ["B", "4e", 0.4313, 0.1584, 0.5632], ["O", "4e", 0.108, 0.2398, 0.8995], ["O", "4e", 0.1278, 0.6717, 0.2573], ["O", "4e", 0.213, 0.1415, 0.4584], ["O", "4e", 0.2631, 0.5475, 0.0768], ["O", "4e", 0.2666, 0.5473, 0.794], ["O", "4e", 0.2968, 0.5353, 0.5273], ["O", "4e", 0.3392, 0.1478, 0.0156], ["O", "4e", 0.4624, 0.2343, 0.5782], ["O", "4e", 0.4744, 0.6282, 0.0375], ["O", "4e", 0.4754, 0.6268, 0.7457]]}}, "measured": ["Measured at an unlisted temperature: a = 7.671 Å, b = 19.177 Å, c = 8.287 Å and β = 120.98° (Yu et al., Journal of Solid State Chemistry, 2011; COD 1563216). The relaxed volume is 7.9% larger. In the measured cell, the relaxed fractional coordinates put every atom within 0.28 Å of its measured place."], "notes_on_the_results": {"notes": ["Relaxed K₃CdB₅O₁₀: space group P2_1/c, 76 atoms in the primitive cell, 14.84 Å³ per atom, 2.61 g/cm³", "Neighbours: K1 has 7 O at 2.73 to 3.13 Å [1 more O at 3.62 Å]. K2 has 7 O at 2.76 to 3.41 Å [2 more O at 3.78 to 3.80 Å]. K3 has 8 O (7 at 2.68 to 3.17 and 1 at 3.55 Å) [3 more O at 3.91 to 3.96 Å]. Cd has 4 O at 2.18 to 2.24 Å [CdO₄, with angles of 96 to 117°]. B1, B2, B3 and B4 have 3 O at 1.33 to 1.42 Å. B5 has 4 O (1 at 1.48 and 3 at 1.49 Å). O1 has 2 B at 1.42 Å (121° apart) and 2 K at 3.17 and 3.55 Å. O2 has 1 B at 1.33 Å, 1 Cd at 2.21 Å (B–O–Cd 148°) and 3 K (1 at 2.68, 1 at 2.89 and 1 at 3.13 Å). O3, O8 and O10 have 2 B at 1.39 to 1.49 Å (124 to 126° apart) and 2 K at 2.74 to 2.96 Å. O4 and O7 have 1 B at 1.34 to 1.35 Å, 1 Cd at 2.18 to 2.22 Å (B–O–Cd 115 to 123°) and 2 K at 2.73 to 2.93 Å. O5 has 2 B at 1.42 Å (121° apart) and 2 K at 2.77 and 3.31 Å. O6 has 1 B at 1.35 Å, 1 Cd at 2.24 Å (B–O–Cd 114°) and 3 K (1 at 2.90, 1 at 2.97 and 1 at 3.41 Å). O9 has 2 B at 1.39 and 1.49 Å (125° apart) and 2 K at 2.83 and 3.09 Å. The shortest K–B distance is 3.14 Å, K–Cd 3.62 Å and K–K 3.91 Å.", "Formation energy: −2.253 eV per atom, from bcc K (space group Im-3m), hcp Cd (space group P6_3/mmc), α-rhombohedral B (space group R-3m) and O₂ molecules.", "Magnetism: no moments survive from a start with parallel spins.", "Band gap (BEEF-vdW): 3.72 eV, indirect, from a point near k = (0.27, 0, −0.43) to Γ. The least direct gap is 3.78 eV, at Γ. Here k is in the reciprocal axes of the conventional cell."]}, "run_times": {"this_calculation": ["The learned potential PET-MAD, first guess at the structure, which DFT may not use (76 atoms): 24 s on 4 vCPUs (Intel Xeon).", "VASP, BEEF-vdW single point, 2 runs (76 atoms): 18 min (9 k-points, spin-polarised, light settings) and 39 min (20 k-points) on 32 vCPUs (AMD EPYC).", "The learned potential PET-OMat, finite-difference Hessian to precondition DFT's relaxation (76 atoms): 23 s on 4 vCPUs (Intel Xeon).", "VASP, BEEF-vdW relaxation (76 atoms, 9 k-points, 5 steps): 63 min on 32 vCPUs (AMD EPYC).", "VASP, BEEF-vdW single point with band energies (76 atoms, 10 k-points, bands at 68 k-points): 59 min on 32 vCPUs (Intel Xeon).", "Together these used 96 vCPU-hours."]}}